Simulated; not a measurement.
{"formula": "TlMnVBr6", "space_group": "C2", "property": "effective masses", "method": {"name": "r²SCAN+U+rVV10 without spin–orbit coupling or phonons, as the bare bands' conductivity masses, averaged over each edge's carriers at 300 K", "program": "The DFT code and BoltzTraP2 26.3.1", "known_error": "We have no test on magnets, whose masses depend strongly on the functional and the U."}, "notes": ["A carrier's mass is the harmonic mean over directions.", "The distance to the next band is the least at one k-point, among the states within 0.1 eV of the edge.", "A density-of-states mass is that of one band with both spins which would hold as many carriers.", "The moments are held in their order, which a real crystal may have lost at 300 K. Another order, even of nearly the same energy, can halve or double a heavy mass.", "These masses can depend strongly on the U, and with the same U two codes differed by a quarter in one of our tests. Real carriers in such a crystal may hop as small polarons, which are left out.", "Coordinates of k are in the reciprocal axes of the conventional cell.", "The remaining notes are on the crystal's structure and ground state.", "In our tests on five chlorides and bromides, the gap in r²SCAN with a U was up to 1.5 eV too narrow.", "r²SCAN+U+rVV10 can choose the wrong magnetic order, or give one to a crystal that really has none.", "With a U, an order of the d orbitals can distort a crystal far more than it really does."], "caution": "Some of these results are doubtful; see the notes after them.", "values": {"electron_mass_mₑ": 2.7, "electron_masses_by_direction_mₑ": {"along [101]": 1.4, "at 2° from [10−1]": 4.3, "along b": 6.6}, "electron_density_of_states_mass_mₑ": 1.6, "effective_density_of_conduction_states_at_300_K_per_cm3": 5.3e+19, "conduction_bottom_at": "zone-boundary point k = (0, 1, 0.5)", "distance_to_the_next_conduction_band_of_its_spin_eV": 1.2, "distance_to_the_conduction_bottom_of_the_other_spin_eV": 1.33, "hole_mass_mₑ": 1.2, "hole_masses_by_direction_mₑ": {"at 12° from [101]": 0.79, "along b": 1.5, "at 14° from [10−1]": 1.6}, "hole_density_of_states_mass_mₑ": 1.1, "effective_density_of_valence_states_at_300_K_per_cm3": 3.1e+19, "valence_top_at": "near k = (0.67, 0, −0.15)", "distance_to_the_next_valence_band_of_its_spin_eV": 0.35, "distance_to_the_valence_top_of_the_other_spin_eV": 0.36}, "structure": {"cell": {"a": 6.808, "b": 11.772, "c": 7.001, "beta": 90.7}, "sites": [["Tl", "2a", 0, 0, 0], ["Mn", "2b", 0, 0.3319, 0.5], ["V", "2b", 0, 0.6676, 0.5], ["Br", "4c", 0.1222, 0.5058, 0.7166], ["Br", "4c", 0.1775, 0.8084, 0.715], ["Br", "4c", 0.1962, 0.1814, 0.7136]], "relaxed_in": "r²SCAN+U+rVV10 (U = 1.7 eV on Mn and 1 eV on V)", "starting_structure": "a calculated one from the Alexandria database"}, "ground_state": {"method": "r²SCAN+U+rVV10", "program": "dft", "energy_above_hull_meV_per_atom": 43, "magnetic_order": "ferromagnetic", "kind_of_order_is_decided_in_this_method": false}, "notes_on_the_results": {"notes": ["The gap of these bands, 0.78 eV, is well under HSE06's, 1.71, but HSE06 can overstate the gaps of such compounds, so either may be the nearer.", "The remaining notes are on the crystal's structure and ground state.", "The crystal's relaxation began in space group P312 with 9 atoms in the primitive cell, and didn't keep that symmetry.", "The magnetic order is undecided, since the lowest states are too close to rank with confidence.", "The gap depends on the order: in r²SCAN+U+rVV10 and on the same k-points, another state, with opposed spins and no net moment, has a gap that is 0.25 eV wider."]}, "run_times": {"this_property": ["r²SCAN+U+rVV10 single point with band energies, 6 runs (9 atoms, 192 k-points, spin-polarised): from 22 s (bands at 1 k-point) to 88 s (bands at 320 k-points) on 16 vCPUs (Intel Xeon), summing to 6.1 min.", "BoltzTraP2, band interpolation and Boltzmann transport (9 atoms, 5 bands, 555 irreducible k-points): 6 s on 4 vCPUs (AMD EPYC).", "Together these used 97 vCPU-minutes."]}}